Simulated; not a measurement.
{"material": "amorphous Hf₀.₉Si₀.₁O₂ on Ga₂AsP", "family": "amorphous insulators on silicon, germanium and other cubic channels", "design": {"channel": "Ga2AsP", "host": "Hf", "guest": "Si", "share": 0.1, "nitrogen": 0}, "what": "one periodic stack of amorphous Hf₀.₉Si₀.₁O₂ and Ga₂AsP(001), with two interfaces", "formula": "Ga48Hf36As20O92P20Si4", "method": "A stack is periodic, with two abrupt interfaces on Ga₂AsP(001), and has no native oxide, interlayer, hydrogen or fixed charge. Both of the channel's faces end in Ga. The insulator has just enough extra anions to take the electrons of the faces' cut bonds. The channel is an unstrained, ordered cell of eight atoms, and not a random alloy. The insulator was melted and quenched between the faces by the learned potential PET-MAD, with every mass set to 25 u, under restraints that keep the channel whole, its back bonds free of anions, the anions apart and the film unpolarised. Then r²SCAN relaxed it for up to about eight steps at one k-point, with the channel's inner planes held, and lined up the two sides by the potentials at their atoms. The insulator's edges are medians over 6 cells of the glass alone, which PET-MAD quenched and r²SCAN relaxed. They are from PBE0 with 1/ε∞ of exact exchange, in one snapshot of PET-MAD's zero-point and 300 K vibrations. The channel's edges are HSE06's at r²SCAN's lattice, with the valence edge raised as spin–orbit coupling raises r²SCAN's. The code is our DFT code, but for the channel's lattice and spin–orbit shift and the glass's ε∞, which are VASP's.", "check_against_measurements": {"summary": "This method failed its check, against internal photoemission from one group on 12 channels and photoemission from seven groups on silicon. Between channels, a change in the insulator's conduction edge over the channel's valence edge was 0.68 eV off (root mean square), where 0.5 was allowed and predicting no change gives 0.70. A change of insulator was 0.69 eV off for electrons, against 0.64, and 0.87 for holes, against 0.92. Without silica, both were about twice as far off as predicting no change. Against internal photoemission, the conduction edges of insulators other than silica lay 0.5 eV too low on silicon, on average, and 0.5 eV too high on germanium. Barriers for holes were 0.7 eV too high on average, and Al₂O₃'s and HfO₂'s on silicon 0.9 to 2.3 eV too high. Nine of the alloy channels weren't compared, SiGe among them. The channel's gap, which the barrier for electrons subtracts, is unchecked, as are the density, the permittivity and the bonds.", "properties": {}}, "caveats": ["The potential feels no long-range field, and it sets where the ions near the interface end up, and so the interface's dipole. Melting eight pairs again in r²SCAN moved their mean barriers by up to 0.7 eV, and the standard errors leave that out.", "A stack has a gap if r²SCAN gives it over 0.3 eV at its one k-point. The others are averaged in, and the mean is unsound if they are the majority.", "By our own rule, a cell is partly crystallised if its cations' strongest Bragg peak is over half a perfect crystal's. Glassy ones have 0.15 to 0.4 of it, and some lie between.", "The hybrid's gaps of these glasses can miss those of real films by about 2 eV either way. Silica's is 9.9 eV against a measured 8.9 (Afanas'ev and Stesmans, 2000)."], "this_stack": {"electron_barrier_ev": 1.81, "hole_barrier_ev": 2.855, "r2scan_gap_at_one_k_point_ev": 2.097}, "mean_of_all_stacks": {"electron_barrier_ev": 1.843, "hole_barrier_ev": 2.821, "percent_with_a_gap": 100.0}, "partly_crystallised": false, "strongest_bragg_peak_of_the_cations": 0.266, "mean_atom_of_the_channel_faces": {"bonds_to_insulator_anions": 2.125, "bonds_to_insulator_cations": 0.0, "bonds_along_the_face": 0.0, "share_with_under_four_bonds": 0.062}, "largest_force_left_ev_angstrom": 0.055, "quench_ps": 13.8, "structure_from_learned_potential": {"lattice_angstrom": [[11.115, 0.0, 0.0], [0.0, 11.115, 0.0], [0.0, 0.0, 29.484]], "sites_fractional": [["Ga", 0.9973, 0.0398, 0.4852], ["Ga", 0.2326, 0.2441, 0.4715], ["Ga", 0.0307, 0.5199, 0.4678], ["Ga", 0.242, 0.7485, 0.4753], ["Ga", 0.5387, 0.0177, 0.4784], ["Ga", 0.7509, 0.2568, 0.4614], ["Ga", 0.5216, 0.5133, 0.469], ["Ga", 0.7216, 0.7284, 0.4652], ["P", 0.1302, 0.3772, 0.4231], ["As", 0.3807, 0.1216, 0.4316], ["P", 0.1171, 0.8851, 0.4341], ["As", 0.3747, 0.6287, 0.426], ["P", 0.6264, 0.3831, 0.4206], ["As", 0.8844, 0.1259, 0.4217], ["P", 0.6173, 0.8755, 0.4236], ["As", 0.8766, 0.621, 0.4235], ["Ga", 0.008, 0.2526, 0.3756], ["Ga", 0.2451, 0.9984, 0.382], ["Ga", 0.0063, 0.7571, 0.3802], ["Ga", 0.2511, 0.5038, 0.3766], ["Ga", 0.5011, 0.2475, 0.3785], ["Ga", 0.7462, 0.9978, 0.3777], ["Ga", 0.5007, 0.7512, 0.3766], ["Ga", 0.7499, 0.502, 0.3746], ["P", 0.125, 0.125, 0.3299], ["As", 0.375, 0.375, 0.3299], ["P", 0.125, 0.625, 0.3299], ["As", 0.375, 0.875, 0.3299], ["P", 0.625, 0.125, 0.3299], ["As", 0.875, 0.375, 0.3299], ["P", 0.625, 0.625, 0.3299], ["As", 0.875, 0.875, 0.3299], ["Ga", 0.0044, 0.0, 0.2827], ["Ga", 0.2456, 0.25, 0.2827], ["Ga", 0.0044, 0.5, 0.2827], ["Ga", 0.2456, 0.75, 0.2827], ["Ga", 0.5044, 0.0, 0.2827], ["Ga", 0.7456, 0.25, 0.2827], ["Ga", 0.5044, 0.5, 0.2827], ["Ga", 0.7456, 0.75, 0.2827], ["P", 0.125, 0.375, 0.2356], ["As", 0.375, 0.125, 0.2356], ["P", 0.125, 0.875, 0.2356], ["As", 0.375, 0.625, 0.2356], ["P", 0.625, 0.375, 0.2356], ["As", 0.875, 0.125, 0.2356], ["P", 0.625, 0.875, 0.2356], ["As", 0.875, 0.625, 0.2356], ["Ga", 0.0044, 0.25, 0.1885], ["Ga", 0.2456, 0.0, 0.1885], ["Ga", 0.0044, 0.75, 0.1885], ["Ga", 0.2456, 0.5, 0.1885], ["Ga", 0.5044, 0.25, 0.1885], ["Ga", 0.7456, 0.0, 0.1885], ["Ga", 0.5044, 0.75, 0.1885], ["Ga", 0.7456, 0.5, 0.1885], ["P", 0.125, 0.125, 0.1414], ["As", 0.375, 0.375, 0.1414], ["P", 0.125, 0.625, 0.1414], ["As", 0.375, 0.875, 0.1414], ["P", 0.625, 0.125, 0.1414], ["As", 0.875, 0.375, 0.1414], ["P", 0.625, 0.625, 0.1414], ["As", 0.875, 0.875, 0.1414], ["Ga", 0.0066, 0.0029, 0.0936], ["Ga", 0.2495, 0.242, 0.0949], ["Ga", 0.0079, 0.5018, 0.0947], ["Ga", 0.248, 0.7458, 0.0903], ["Ga", 0.5083, 0.9987, 0.0945], ["Ga", 0.7403, 0.2524, 0.092], ["Ga", 0.5072, 0.5015, 0.0924], ["Ga", 0.755, 0.7386, 0.095], ["P", 0.1275, 0.3695, 0.051], ["As", 0.3871, 0.13, 0.0449], ["P", 0.1272, 0.8851, 0.042], ["As", 0.3825, 0.6213, 0.0419], ["P", 0.6345, 0.3895, 0.042], ["As", 0.8723, 0.1225, 0.0462], ["P", 0.6248, 0.8584, 0.0533], ["As", 0.8976, 0.6357, 0.0446], ["Ga", 0.9803, 0.2797, 0.006], ["Ga", 0.2872, 0.9763, 0.0006], ["Ga", 0.9873, 0.7976, 0.9902], ["Ga", 0.2582, 0.4757, 0.0021], ["Ga", 0.4844, 0.2898, 0.9989], ["Ga", 0.7528, 0.9676, 0.0085], ["Ga", 0.5232, 0.7474, 0.9956], ["Ga", 0.7742, 0.523, 0.9925], ["O", 0.9528, 0.5389, 0.6117], ["O", 0.0525, 0.2924, 0.5972], ["O", 0.4102, 0.6117, 0.5731], ["O", 0.4581, 0.0101, 0.7977], ["Hf", 0.415, 0.8946, 0.91], ["O", 0.8183, 0.2834, 0.518], ["O", 0.5336, 0.0201, 0.8805], ["O", 0.1806, 0.2366, 0.6946], ["O", 0.5987, 0.616, 0.6367], ["O", 0.0457, 0.2199, 0.9525], ["O", 0.0326, 0.4219, 0.8902], ["Si", 0.3484, 0.747, 0.5747], ["Hf", 0.2742, 0.6132, 0.8419], ["O", 0.7618, 0.3205, 0.7556], ["Hf", 0.835, 0.846, 0.5625], ["O", 0.2932, 0.2856, 0.6189], ["Hf", 0.1364, 0.387, 0.6485], ["Si", 0.1695, 0.9209, 0.7203], ["O", 0.4307, 0.1031, 0.6645], ["Hf", 0.636, 0.119, 0.9195], ["O", 0.6532, 0.1409, 0.4881], ["Hf", 0.7709, 0.9421, 0.6662], ["O", 0.8111, 0.1451, 0.9081], ["O", 0.9845, 0.4096, 0.8007], ["Hf", 0.8946, 0.0191, 0.8635], ["O", 0.6354, 0.0444, 0.976], ["O", 0.7551, 0.1233, 0.6789], ["O", 0.3373, 0.0641, 0.5757], ["O", 0.2771, 0.3057, 0.5282], ["O", 0.6355, 0.0565, 0.7539], ["O", 0.9714, 0.2205, 0.7388], ["O", 0.5302, 0.4721, 0.8834], ["O", 0.8072, 0.2298, 0.6007], ["O", 0.7933, 0.0742, 0.8125], ["O", 0.872, 0.378, 0.9706], ["O", 0.1994, 0.4958, 0.5952], ["O", 0.1417, 0.6254, 0.4989], ["Hf", 0.8995, 0.309, 0.9054], ["Hf", 0.1281, 0.8343, 0.8665], ["O", 0.7554, 0.9116, 0.8805], ["O", 0.7259, 0.9681, 0.598], ["Hf", 0.5405, 0.7361, 0.6835], ["O", 0.1822, 0.235, 0.7867], ["O", 0.3831, 0.1678, 0.7459], ["Hf", 0.6365, 0.9604, 0.8163], ["O", 0.6562, 0.6384, 0.9738], ["O", 0.0499, 0.981, 0.8987], ["O", 0.5333, 0.2547, 0.9384], ["O", 0.5138, 0.4084, 0.6077], ["Hf", 0.9153, 0.8032, 0.7634], ["Si", 0.6608, 0.4915, 0.8601], ["O", 0.2097, 0.7375, 0.5949], ["O", 0.4121, 0.6476, 0.7969], ["O", 0.2743, 0.975, 0.8469], ["O", 0.8852, 0.0237, 0.5326], ["O", 0.1222, 0.0425, 0.7454], ["Hf", 0.4085, 0.3475, 0.8958], ["Hf", 0.3781, 0.2707, 0.6892], ["Hf", 0.3416, 0.1446, 0.8143], ["Hf", 0.4797, 0.0129, 0.7229], ["Hf", 0.7321, 0.7467, 0.9216], ["Hf", 0.0776, 0.6083, 0.5656], ["O", 0.9771, 0.8726, 0.8258], ["O", 0.0573, 0.7701, 0.9332], ["O", 0.5626, 0.8044, 0.9332], ["Hf", 0.3593, 0.4193, 0.5728], ["O", 0.1814, 0.9352, 0.6669], ["O", 0.3897, 0.8591, 0.9782], ["O", 0.9849, 0.4796, 0.5262], ["O", 0.5854, 0.1715, 0.5936], ["O", 0.4956, 0.4427, 0.5244], ["Hf", 0.6229, 0.4273, 0.7362], ["O", 0.0765, 0.8148, 0.7329], ["O", 0.1007, 0.647, 0.863], ["O", 0.0308, 0.4491, 0.6962], ["O", 0.0926, 0.0305, 0.5827], ["O", 0.3584, 0.3736, 0.9675], ["Hf", 0.1965, 0.1693, 0.5709], ["Hf", 0.3707, 0.8441, 0.7982], ["Hf", 0.3312, 0.5424, 0.7372], ["O", 0.2811, 0.028, 0.9388], ["O", 0.6264, 0.6223, 0.5001], ["O", 0.287, 0.4407, 0.6839], ["Hf", 0.8979, 0.3684, 0.5709], ["O", 0.8602, 0.9542, 0.7287], ["Si", 0.112, 0.1863, 0.7397], ["O", 0.2155, 0.501, 0.7905], ["O", 0.8579, 0.6116, 0.9358], ["O", 0.7487, 0.6901, 0.5802], ["O", 0.9213, 0.8811, 0.6335], ["Hf", 0.5961, 0.5638, 0.5686], ["O", 0.5655, 0.3017, 0.6891], ["O", 0.2727, 0.4587, 0.8753], ["O", 0.4622, 0.2471, 0.8428], ["O", 0.5636, 0.9855, 0.5384], ["O", 0.5983, 0.611, 0.7325], ["O", 0.575, 0.9212, 0.6701], ["O", 0.7602, 0.4651, 0.6867], ["O", 0.736, 0.8152, 0.7932], ["Hf", 0.7875, 0.607, 0.6426], ["O", 0.5233, 0.8284, 0.7508], ["Hf", 0.6074, 0.6866, 0.7963], ["O", 0.8354, 0.857, 0.9704], ["Hf", 0.9088, 0.4484, 0.7431], ["O", 0.0074, 0.1948, 0.8632], ["O", 0.7596, 0.3966, 0.8782], ["Hf", 0.0335, 0.5871, 0.9222], ["O", 0.1454, 0.548, 0.9684], ["O", 0.4338, 0.8277, 0.6076], ["O", 0.3336, 0.7988, 0.5235], ["O", 0.0018, 0.7722, 0.5636], ["O", 0.377, 0.6777, 0.6979], ["Hf", 0.0926, 0.8824, 0.6133], ["Hf", 0.4863, 0.0082, 0.6019], ["O", 0.7363, 0.4521, 0.5924], ["Hf", 0.7307, 0.115, 0.5516], ["O", 0.643, 0.496, 0.8045], ["Hf", 0.8033, 0.1393, 0.7432], ["O", 0.8879, 0.6256, 0.7546], ["O", 0.5245, 0.8164, 0.8392], ["O", 0.6917, 0.6379, 0.8648], ["O", 0.7497, 0.7555, 0.6796], ["O", 0.3111, 0.9146, 0.7377], ["O", 0.8107, 0.8235, 0.4995], ["O", 0.1228, 0.144, 0.5036], ["Hf", 0.6553, 0.3029, 0.6298], ["O", 0.2098, 0.769, 0.8072], ["Hf", 0.1447, 0.1281, 0.9101], ["O", 0.2501, 0.2333, 0.8723], ["Hf", 0.1284, 0.3677, 0.8328], ["O", 0.3094, 0.7616, 0.8863], ["O", 0.4422, 0.4083, 0.7463]]}, "structure_after_r2scan": {"lattice_angstrom": [[11.115, 0.0, 0.0], [0.0, 11.115, 0.0], [0.0, 0.0, 29.484]], "sites_fractional": [["Ga", 0.9916, 0.0391, 0.4871], ["Ga", 0.2285, 0.2441, 0.4714], ["Ga", 0.0254, 0.5175, 0.4678], ["Ga", 0.2378, 0.7461, 0.4752], ["Ga", 0.533, 0.0165, 0.4776], ["Ga", 0.7459, 0.2556, 0.4612], ["Ga", 0.518, 0.5108, 0.4698], ["Ga", 0.7179, 0.7251, 0.4661], ["P", 0.1275, 0.3772, 0.4229], ["As", 0.3767, 0.1222, 0.4311], ["P", 0.1145, 0.8845, 0.4344], ["As", 0.3721, 0.6269, 0.4265], ["P", 0.6235, 0.383, 0.4204], ["As", 0.8815, 0.125, 0.4224], ["P", 0.6154, 0.8735, 0.4239], ["As", 0.8738, 0.621, 0.4237], ["Ga", 0.0063, 0.2508, 0.3759], ["Ga", 0.2429, 0.9976, 0.3819], ["Ga", 0.0056, 0.7563, 0.3805], ["Ga", 0.2495, 0.5028, 0.3766], ["Ga", 0.4999, 0.2464, 0.3783], ["Ga", 0.7446, 0.9964, 0.378], ["Ga", 0.4994, 0.7493, 0.3768], ["Ga", 0.7487, 0.5014, 0.3747], ["P", 0.125, 0.125, 0.3299], ["As", 0.375, 0.375, 0.3299], ["P", 0.125, 0.625, 0.3299], ["As", 0.375, 0.875, 0.3299], ["P", 0.625, 0.125, 0.3299], ["As", 0.875, 0.375, 0.3299], ["P", 0.625, 0.625, 0.3299], ["As", 0.875, 0.875, 0.3299], ["Ga", 0.0044, 0.0, 0.2827], ["Ga", 0.2456, 0.25, 0.2827], ["Ga", 0.0044, 0.5, 0.2827], ["Ga", 0.2456, 0.75, 0.2827], ["Ga", 0.5044, 0.0, 0.2827], ["Ga", 0.7456, 0.25, 0.2827], ["Ga", 0.5044, 0.5, 0.2827], ["Ga", 0.7456, 0.75, 0.2827], ["P", 0.125, 0.375, 0.2356], ["As", 0.375, 0.125, 0.2356], ["P", 0.125, 0.875, 0.2356], ["As", 0.375, 0.625, 0.2356], ["P", 0.625, 0.375, 0.2356], ["As", 0.875, 0.125, 0.2356], ["P", 0.625, 0.875, 0.2356], ["As", 0.875, 0.625, 0.2356], ["Ga", 0.0044, 0.25, 0.1885], ["Ga", 0.2456, 0.0, 0.1885], ["Ga", 0.0044, 0.75, 0.1885], ["Ga", 0.2456, 0.5, 0.1885], ["Ga", 0.5044, 0.25, 0.1885], ["Ga", 0.7456, 0.0, 0.1885], ["Ga", 0.5044, 0.75, 0.1885], ["Ga", 0.7456, 0.5, 0.1885], ["P", 0.125, 0.125, 0.1414], ["As", 0.375, 0.375, 0.1414], ["P", 0.125, 0.625, 0.1414], ["As", 0.375, 0.875, 0.1414], ["P", 0.625, 0.125, 0.1414], ["As", 0.875, 0.375, 0.1414], ["P", 0.625, 0.625, 0.1414], ["As", 0.875, 0.875, 0.1414], ["Ga", 0.0052, 0.0039, 0.0938], ["Ga", 0.2478, 0.2428, 0.0949], ["Ga", 0.0062, 0.5036, 0.0946], ["Ga", 0.2453, 0.7468, 0.0906], ["Ga", 0.506, 0.0009, 0.0945], ["Ga", 0.7386, 0.2526, 0.0921], ["Ga", 0.5055, 0.5025, 0.0923], ["Ga", 0.7525, 0.7403, 0.0951], ["P", 0.1235, 0.3691, 0.0512], ["As", 0.383, 0.13, 0.0442], ["P", 0.123, 0.8844, 0.0423], ["As", 0.3771, 0.6211, 0.0421], ["P", 0.6301, 0.3883, 0.0414], ["As", 0.8689, 0.1216, 0.0463], ["P", 0.6191, 0.8577, 0.0536], ["As", 0.8931, 0.6361, 0.0441], ["Ga", 0.9753, 0.2796, 0.0062], ["Ga", 0.2808, 0.976, 0.0005], ["Ga", 0.9802, 0.7976, 0.9906], ["Ga", 0.2512, 0.4762, 0.0021], ["Ga", 0.4777, 0.2903, 0.9984], ["Ga", 0.7474, 0.9676, 0.0092], ["Ga", 0.5151, 0.7483, 0.9956], ["Ga", 0.7661, 0.5236, 0.9926], ["O", 0.9487, 0.5275, 0.6126], ["O", 0.0456, 0.2859, 0.5975], ["O", 0.4039, 0.6095, 0.5738], ["O", 0.4445, 0.0102, 0.7978], ["Hf", 0.4054, 0.8924, 0.9095], ["O", 0.8084, 0.281, 0.5188], ["O", 0.5199, 0.0217, 0.8809], ["O", 0.1669, 0.2367, 0.6946], ["O", 0.593, 0.6137, 0.6384], ["O", 0.0382, 0.218, 0.9527], ["O", 0.022, 0.4224, 0.8908], ["Si", 0.3422, 0.7448, 0.5745], ["Hf", 0.2629, 0.612, 0.8426], ["O", 0.7474, 0.3204, 0.7571], ["Hf", 0.8241, 0.8432, 0.5643], ["O", 0.2832, 0.284, 0.6195], ["Hf", 0.1237, 0.3875, 0.6484], ["Si", 0.1547, 0.9223, 0.72], ["O", 0.423, 0.1026, 0.6645], ["Hf", 0.6272, 0.1149, 0.9203], ["O", 0.6467, 0.1397, 0.4872], ["Hf", 0.7606, 0.9447, 0.6662], ["O", 0.8007, 0.1464, 0.9082], ["O", 0.9719, 0.4088, 0.8018], ["Hf", 0.8832, 0.022, 0.8633], ["O", 0.628, 0.0434, 0.9771], ["O", 0.7376, 0.1284, 0.6791], ["O", 0.3331, 0.0658, 0.5757], ["O", 0.272, 0.3032, 0.5287], ["O", 0.6218, 0.0575, 0.7546], ["O", 0.9572, 0.2224, 0.7385], ["O", 0.5188, 0.4725, 0.8844], ["O", 0.801, 0.2257, 0.6012], ["O", 0.7812, 0.0757, 0.8123], ["O", 0.866, 0.3774, 0.9711], ["O", 0.1926, 0.4938, 0.5955], ["O", 0.1341, 0.6246, 0.499], ["Hf", 0.8887, 0.3101, 0.9062], ["Hf", 0.1141, 0.8328, 0.8657], ["O", 0.7417, 0.917, 0.8808], ["O", 0.7105, 0.9655, 0.5982], ["Hf", 0.5305, 0.7343, 0.6843], ["O", 0.1675, 0.2346, 0.7866], ["O", 0.3698, 0.1678, 0.7455], ["Hf", 0.6235, 0.9621, 0.8171], ["O", 0.6485, 0.6409, 0.9746], ["O", 0.0377, 0.9803, 0.8977], ["O", 0.5241, 0.2515, 0.9377], ["O", 0.5071, 0.4053, 0.6088], ["Hf", 0.9002, 0.8039, 0.7631], ["Si", 0.6493, 0.4933, 0.8612], ["O", 0.2024, 0.7364, 0.5937], ["O", 0.3995, 0.6488, 0.7969], ["O", 0.2599, 0.9734, 0.846], ["O", 0.8752, 0.0214, 0.5334], ["O", 0.1068, 0.0432, 0.7451], ["Hf", 0.3979, 0.3465, 0.8959], ["Hf", 0.3664, 0.2687, 0.6884], ["Hf", 0.3294, 0.1455, 0.814], ["Hf", 0.4675, 0.0118, 0.7233], ["Hf", 0.7235, 0.748, 0.9228], ["Hf", 0.0706, 0.6035, 0.5656], ["O", 0.9626, 0.8717, 0.8252], ["O", 0.0467, 0.7701, 0.933], ["O", 0.5538, 0.804, 0.9328], ["Hf", 0.3538, 0.4168, 0.5738], ["O", 0.1676, 0.9383, 0.6664], ["O", 0.3823, 0.8585, 0.978], ["O", 0.9783, 0.4748, 0.526], ["O", 0.5785, 0.1706, 0.5942], ["O", 0.4902, 0.4401, 0.5251], ["Hf", 0.6107, 0.4288, 0.7374], ["O", 0.0612, 0.816, 0.732], ["O", 0.09, 0.6456, 0.8637], ["O", 0.0214, 0.4503, 0.6977], ["O", 0.0923, 0.0197, 0.5765], ["O", 0.351, 0.3737, 0.9675], ["Hf", 0.1894, 0.1679, 0.5705], ["Hf", 0.3555, 0.8443, 0.7983], ["Hf", 0.3154, 0.5412, 0.7373], ["O", 0.2705, 0.0256, 0.9384], ["O", 0.6225, 0.6187, 0.501], ["O", 0.2751, 0.4398, 0.6839], ["Hf", 0.8904, 0.3648, 0.5716], ["O", 0.8463, 0.9578, 0.7288], ["Si", 0.0979, 0.1873, 0.7396], ["O", 0.2025, 0.5, 0.7913], ["O", 0.8475, 0.6108, 0.9362], ["O", 0.7414, 0.6851, 0.5814], ["O", 0.9124, 0.8962, 0.6322], ["Hf", 0.5901, 0.5596, 0.5698], ["O", 0.552, 0.3047, 0.69], ["O", 0.2621, 0.4574, 0.8757], ["O", 0.4499, 0.2489, 0.8416], ["O", 0.5557, 0.9859, 0.5379], ["O", 0.5928, 0.6134, 0.7332], ["O", 0.5657, 0.9195, 0.6713], ["O", 0.7512, 0.4631, 0.6882], ["O", 0.7218, 0.8164, 0.793], ["Hf", 0.7804, 0.6038, 0.6439], ["O", 0.5091, 0.8285, 0.7509], ["Hf", 0.5934, 0.6873, 0.7973], ["O", 0.8284, 0.8583, 0.9701], ["Hf", 0.8979, 0.4475, 0.744], ["O", 0.9968, 0.1952, 0.8634], ["O", 0.7488, 0.3993, 0.8792], ["Hf", 0.0238, 0.5867, 0.9232], ["O", 0.1372, 0.5493, 0.9689], ["O", 0.4267, 0.826, 0.6076], ["O", 0.3303, 0.7958, 0.5232], ["O", 0.9874, 0.7626, 0.5682], ["O", 0.3687, 0.6751, 0.6979], ["Hf", 0.0843, 0.8809, 0.6123], ["Hf", 0.4806, 0.0071, 0.6018], ["O", 0.7293, 0.4476, 0.5943], ["Hf", 0.7216, 0.1147, 0.5512], ["O", 0.6298, 0.4971, 0.8057], ["Hf", 0.7886, 0.1415, 0.7438], ["O", 0.8778, 0.6254, 0.7551], ["O", 0.5106, 0.8183, 0.8396], ["O", 0.6794, 0.6397, 0.8657], ["O", 0.7488, 0.7564, 0.6792], ["O", 0.2959, 0.9139, 0.7377], ["O", 0.8063, 0.819, 0.5011], ["O", 0.1161, 0.147, 0.5029], ["Hf", 0.6499, 0.297, 0.6321], ["O", 0.1954, 0.7665, 0.8066], ["Hf", 0.1343, 0.1258, 0.91], ["O", 0.2392, 0.2312, 0.8721], ["Hf", 0.116, 0.3669, 0.8336], ["O", 0.2984, 0.7613, 0.8854], ["O", 0.4301, 0.4135, 0.7475]]}, "definitions": "The barrier for holes is the channel's valence edge less the insulator's, and that for electrons is the insulator's conduction edge less the channel's. By our own rule, the glass's valence edge passes over one filled level for every 20 anions, which in oxides usually puts it 0.2 to 0.7 eV under the highest, and with nitrogen can put it further. Its conduction edge passes over up to as many empty levels that are spread over fewer than ten atoms.", "run_times": ["r²SCAN and HSE06 on the channel's crystal in our DFT code (8 atoms): 49 s on 16 vCPUs (AMD EPYC).", "melt, quench and vibrations of the glass with PET-MAD, 6 runs (99 atoms): 1,576 to 2,757 s each on 4 vCPUs (AMD EPYC).", "r²SCAN relaxation of the glass in our DFT code, 6 runs (99 atoms): 158 to 299 s each on 16 vCPUs (AMD EPYC, Intel Xeon).", "levels of the glass in our DFT code, once with HSE06 and twice with dielectric-dependent PBE0, 6 runs (99 atoms): 419 to 753 s each on 16 vCPUs (AMD EPYC, Intel Xeon).", "melt and quench of the insulator on the channel with PET-MAD, 10 runs (220 atoms): 624 to 1,496 s each on 16 vCPUs (AMD EPYC, Intel Xeon).", "r²SCAN relaxation of the stack in our DFT code, 10 runs (220 atoms): 265 to 751 s each on 16 vCPUs (AMD EPYC, Intel Xeon)."]}